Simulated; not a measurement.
{"formula": "CaVSi2O6", "space_group": "C2/c", "property": "orbital make-up of the electronic states", "method": {"name": "r²SCAN+U (U = 1 eV on V), with Löwdin's projections of the states", "program": "our DFT code", "known_error": "In our tests on eleven compounds of Cr to Ni, VASP's U, which acts on other orbitals than our DFT code's, gave the d states 1 to 9 points more of the valence edge, in one made the lowest empty state another band's, and moved the d states' centre up by up to 0.4 eV and the anion's p down by up to 0.6 in the five where those were compared, while another choice of orbitals often changes a share by 10 to 60% of itself."}, "notes": ["Our DFT code projects the states on free atoms' orbitals, made orthogonal by Löwdin's method, and our own script averages over energy, so counts and shares are approximate.", "A shell's centre is the mean energy of the middle 80% of its filled states, over all its element's atoms, and its marks are the means around their 10% and 90% points. Its count includes its share of the bonds, so a formally empty shell has one too.", "Energies are from the valence-band top, and states are counted down to −12 eV. A shell may have gaps between its marks, so its centre is a mean and needn't be a level. Weight in a distant band can pull a mark far out, and the centre too.", "The U lowers the filled states of the shell that it acts on and raises the empty ones, so these figures depend on its size.", "The shares of the highest filled and the lowest empty state are means over any states that are degenerate with them. Those within 0.3 eV can differ, since a flatter band nearby can outweigh that state.", "The empty d shell of Ca is projected on for the shares, and not for the counts.", "The d shell of Ca is wide enough to take in part of the neighbours' states, so its weight in the filled states can be too high.", "The remaining notes are on the crystal's structure and ground state.", "In our tests on oxides, the gap in r²SCAN with a U missed measured ones by 0.5 eV on average, and was about as often too wide as too narrow.", "r²SCAN+U can choose the wrong magnetic order, or give one to a crystal that really has none."], "caution": "Some of these results are doubtful; see the notes after them.", "structure": {"cell": {"a": 9.926, "b": 9.01, "c": 5.236, "beta": 104.89}, "sites": [["Ca", "4e", 0, 0.2005, 0.25], ["V", "4e", 0, 0.5881, 0.25], ["Si", "8f", 0.2109, 0.0933, 0.7666], ["O", "8f", 0.1218, 0.4082, 0.1519], ["O", "8f", 0.1364, 0.2472, 0.6746], ["O", "8f", 0.1496, 0.02, 0.0068]], "relaxed_in": "r²SCAN+U (U = 1 eV on V)", "starting_structure": "a calculated one from the Materials Project"}, "values": {"filled_shells": {"V 3d": {"electrons_per_atom": 3.5, "centre_eV": -0.91, "lower_mark_eV": -6.0, "upper_mark_eV": 0.0}, "Si 3p": {"electrons_per_atom": 0.9, "centre_eV": -7.74, "lower_mark_eV": -10.3, "upper_mark_eV": -5.1}, "O 2p": {"electrons_per_atom": 5.2, "centre_eV": -5.97, "lower_mark_eV": -9.1, "upper_mark_eV": -4.0}}, "shares_within_0.3_eV_of_the_valence_band_top_percent": {"V 3d": 89, "O 2p": 8, "Si 3p": 1, "Ca 3d": 1, "the rest": 1}, "shares_within_0.3_eV_of_the_conduction_band_bottom_percent": {"Ca 3d": 4, "O 2p": 3, "Si 3p": 1, "V 3d": 1, "the rest": 91}, "shares_of_the_highest_filled_state_percent": {"V 3d": 89, "O 2p": 9, "Si 3p": 1, "the rest": 1}, "shares_of_the_lowest_empty_state_percent": {"Ca 3d": 3, "O 2p": 1, "the rest": 95}}, "ground_state": {"method": "r²SCAN+U", "program": "our DFT code", "energy_above_hull_meV_per_atom": 0, "magnetic_order": "antiferromagnetic"}, "notes_on_the_results": {"notes": ["What a shell has below the lowest energy that is counted, as in the 2s bands of N, O and F, is left out, so its count can be short. That limit may run through a band here, so the marks and centres of Si 3p may depend on it.", "The rest of the states lies in shells that aren't named, such as most elements' outer s, or in no orbital, as between the atoms. At the conduction-band bottom it is so large that the named shells are a poor description. Most metals' empty p shells aren't projected on, so their neighbours' counts and shares take in part of that weight."]}, "run_times": {"this_property": ["Our DFT code, r²SCAN+U single point with density of states, 2 runs (20 atoms, 80 k-points, 891-point k-mesh for the density of states, spin-polarised): 1.8 to 1.9 min each on 16 vCPUs (AMD EPYC).", "Of these, the runs added for the analysis of the shells (methods run: r²SCAN+U) used 29 vCPU-minutes.", "Of these, the runs added for the analysis of the band edges (methods run: r²SCAN+U) used 31 vCPU-minutes.", "A calculation may also rest on runs that weren't added for it."]}}